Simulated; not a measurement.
{"formula": "Sr2Ag3Al5", "space_group": "Ibam", "property": "Bader charges", "method": {"name": "r²SCAN, with Bader's analysis of the density", "program": "our DFT code", "known_error": "In our tests on over 100 crystals, our DFT code's and VASP's mean charges of an element differed by 0.01 e in the median, and by about 0.3 e at most, in perchlorates, where our DFT code's match a calculation with all the electrons."}, "notes": ["Sites are numbered by element in the order of the structure's list, and are given only where an element's atoms differ by 0.05 e or more.", "A Bader charge is not an oxidation state: in a salt it's usually smaller, and in an alloy it also counts how the atoms share the space.", "Our own script averages the atoms' charges, and gives any maximum of the density on a bond between two like atoms of a non-metal or metalloid to those atoms.", "Electrons between the atoms, as in an electride, count as an atom's unless the density has a maximum there."], "values": {"mean_charges_e": {"Sr": 1.37, "Ag": -1.61, "Al": 0.42}, "charges_of_unlike_sites_e": {"Ag1": -1.19, "Ag2": -1.82, "Al1": 0.86, "Al2": 0.34, "Al3": 0.28}, "mean_basin_volumes_Å3": {"Sr": 19.4, "Ag": 30.0, "Al": 18.1}}, "structure": {"cell": {"a": 11.252, "b": 12.477, "c": 6.248}, "sites": [["Sr", "8j", 0.2463, 0.1269, 0], ["Ag", "4a", 0, 0, 0.25], ["Ag", "8j", 0.1378, 0.3791, 0], ["Al", "4b", 0.5, 0, 0.25], ["Al", "8g", 0, 0.2591, 0.25], ["Al", "8j", 0.127, 0.8729, 0]], "relaxed_in": "r²SCAN", "starting_structure": "a calculated one from the Alexandria database"}, "ground_state": {"method": "r²SCAN", "program": "our DFT code", "energy_above_hull_meV_per_atom": 24, "magnetic_order": "none"}, "run_times": {"this_property": ["Our DFT code, r²SCAN single point with Bader charges (20 atoms, 256 k-points): 24 s on 16 vCPUs (AMD EPYC)."]}}